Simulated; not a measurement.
{"formula": "Mg3MnO4", "space_group": "Pmmm", "property": "lattice thermal conductivity", "of": {"temperature_K": 300}, "method": {"name": "the phonons' Boltzmann equation with three-phonon, four-phonon and isotope scattering but none by spins, and wave-like tunnelling between branches, on forces from r²SCAN+U", "program": "The DFT code, phono3py 4.13 and FourPhonon 1.3, with our own scripts for the force constants", "known_error": "In our test of r²SCAN near 300 K on 44 crystals that are bonded in three dimensions, it lay typically 13% above single crystals' measured values and 50% above polycrystals', and one in ten was off by a factor of 2. None of those was a metal or a magnet, or held hydrogen."}, "notes": ["The conductivity is a mean over directions, for the perfect lattice as it is at 0 K, whether or not that survives to this temperature.", "The force constants were fitted to the forces in 68 randomly displaced supercells, with Born charges found by perturbation theory with PBEsol+U, on the crystal as relaxed in that, with a U of 3.9 eV on Mn.", "The forces are those of the antiferromagnetic state that was calculated, at 0 K. Heat that the spins carry is left out, and so is their scattering of phonons. That scattering would lower the lattice's part, above all where the spins are disordered. In our test at 300 K, MnF₂, MnO and MnTe, and NiO and Fe₂O₃ with a U, came out at 0.7 to 1.4 times their measured conductivities, but Cr₂O₃ at 3.4 times.", "The strongest bonds set the cubic forces' share, which says little of a loosely held atom.", "The carriers' medians are weighted by the heat that each mode carries, and that of the free path needn't be the product of the other two. These medians follow whichever modes still carry the heat, so more scattering can raise them.", "Branches are counted from the lowest at each wavevector.", "The phonons' mesh has 1,155 wavevectors, and a listed mode's share of the heat is that of all its equivalent wavevectors together. The modes nearest Γ also stand for the longer waves that the mesh misses, so their shares, and those of the lowest frequencies, depend on the mesh.", "Tunnelling between branches is in the conductivity, and is left out of the shares of the heat and of the medians.", "The crystal is taken as perfectly ordered, and any mixing of its elements on one kind of site, as in a solid solution, would usually lower the conductivity, and greatly if their masses differ widely.", "An element's sites are numbered in the order in which the structure lists them.", "The heat capacity and the diffusivity too are the vibrations' alone.", "Wavevectors q are in the reciprocal axes of the conventional cell.", "The remaining notes are on the crystal's structure and ground state.", "In our tests on oxides of divalent Mn or Ni, the gap in r²SCAN with a U was mostly too narrow, by up to 1.8 eV.", "r²SCAN+U can choose the wrong magnetic order, or give one to a crystal that really has none."], "values": {"conductivity_W_per_m_K": 19, "conductivity_by_axis_W_per_m_K": {"a": 22, "b": 18, "c": 17}, "isotopically_pure_conductivity_W_per_m_K": 20, "conductivity_in_100_nm_grains_W_per_m_K": 10, "conductivity_by_axis_within_one_100_nm_grain_W_per_m_K": {"a": 14, "b": 8.9, "c": 8.7}, "frequency_below_which_heat_is_carried_in_100_nm_grains_cm-1": {"50%": 166, "90%": 376}, "percent_of_heat_by_the_lowest_three_branches_in_100_nm_grains": 54, "lattice_thermal_diffusivity_mm2_per_s": 5.8, "isochoric_heat_capacity_MJ_per_m3_K": 3.29, "heat_carriers": {"median_free_path_nm": 59, "median_speed_km_per_s": 5.2, "median_lifetime_ps": 12, "percent_of_heat_capacity_that_carries_half_the_heat": 0.44}, "frequency_below_which_heat_is_carried_cm-1": {"50%": 95, "90%": 314}, "percent_of_heat_by_frequency_cm-1": {"0 to 50": 21, "50 to 100": 32, "100 to 150": 16, "150 to 200": 7, "200 to 250": 5, "250 to 300": 7, "300 to 350": 5, "350 to 400": 2, "over 400": 4}, "percent_of_heat_by_branch": {"1": 16, "2": 42, "3": 16, "4": 4, "5": 3, "6": 2, "7 to 24": 17}, "modes_that_carry_the_most_heat": [{"branch": 2, "at": "q = (0, 1/11, 0)", "equivalent_wavevectors": 2, "frequency_cm-1": 40, "speed_km_per_s": 5.6, "lifetime_ps": 230, "percent_of_heat": 6.0}, {"branch": 2, "at": "q = (1/15, 0, 0)", "equivalent_wavevectors": 2, "frequency_cm-1": 42, "speed_km_per_s": 5.6, "lifetime_ps": 190, "percent_of_heat": 5.3}, {"branch": 2, "at": "q = (0, 0, 1/7)", "equivalent_wavevectors": 2, "frequency_cm-1": 44, "speed_km_per_s": 5.6, "lifetime_ps": 170, "percent_of_heat": 5.1}, {"branch": 1, "at": "q = (0, 1/11, 0)", "equivalent_wavevectors": 2, "frequency_cm-1": 40, "speed_km_per_s": 5.5, "lifetime_ps": 170, "percent_of_heat": 4.3}, {"branch": 2, "at": "q = (1/15, 1/11, 1/7)", "equivalent_wavevectors": 8, "frequency_cm-1": 71, "speed_km_per_s": 5.2, "lifetime_ps": 53, "percent_of_heat": 4.1}, {"branch": 2, "at": "q = (1/15, 0, 1/7)", "equivalent_wavevectors": 4, "frequency_cm-1": 60, "speed_km_per_s": 5.4, "lifetime_ps": 80, "percent_of_heat": 3.7}, {"branch": 1, "at": "q = (1/15, 0, 1/7)", "equivalent_wavevectors": 4, "frequency_cm-1": 59, "speed_km_per_s": 5.2, "lifetime_ps": 82, "percent_of_heat": 3.5}, {"branch": 3, "at": "q = (0, 1/11, 1/7)", "equivalent_wavevectors": 4, "frequency_cm-1": 95, "speed_km_per_s": 8.8, "lifetime_ps": 17, "percent_of_heat": 2.0}], "heat_capacity_weighted_anharmonic_linewidth_percent_of_frequency": 1.4, "cubic_forces_at_classical_thermal_displacements_percent_of_harmonic": 14, "four_phonon_percent_of_heat_carrying_phonons_scattering": 7, "tunnelling_percent_of_conductivity": 2}, "structure": {"cell": {"a": 3.011, "b": 4.275, "c": 6.062}, "sites": [["Mg", "1a", 0, 0, 0], ["Mg", "2t", 0.5, 0.5, 0.2457], ["Mn", "1c", 0, 0, 0.5], ["O", "1e", 0, 0.5, 0], ["O", "1g", 0, 0.5, 0.5], ["O", "2s", 0.5, 0, 0.2368]], "relaxed_in": "r²SCAN+U (U = 1.7 eV on Mn)", "starting_structure": "a calculated one from the Open Quantum Materials Database"}, "ground_state": {"method": "r²SCAN+U", "program": "dft", "energy_above_hull_meV_per_atom": 21, "magnetic_order": "antiferromagnetic"}, "notes_on_the_results": {"notes": ["The conductivity would be 10% higher without four-phonon scattering, and 1% lower in the relaxation-time approximation.", "Our own correction for the longest sound waves, which phono3py's mesh samples poorly, gives 16% of the conductivity.", "The grains' walls are taken to scatter every phonon. The conductivity in grains includes 0.46 W/(m K) of tunnelling, which was calculated again with the walls' scattering added to the modes' widths. The values by axis within one grain include tunnelling.", "By the fitted force constants, the lowest optical mode at Γ is 178 cm⁻¹, moving the atoms mostly along a, with 70% of its kinetic energy on Mn, 20% on Mg (11% on Mg2) and 11% on O; and the lowest mode of the waves that double the cell, at q = (0, 0, 1/2), is 117 cm⁻¹, moving the atoms mostly along a, with 73% of its kinetic energy on Mn, 14% on O and 13% on Mg (13% on Mg2). A mode can be low because its atoms are heavy, so these shares needn't show which atom is held most loosely.", "A separate calculation of its harmonic spectrum, by frozen waves, found no imaginary mode at its own wavevectors."]}, "run_times": {"this_property": ["Drawing of randomly displaced supercells: 2 s on 4 vCPUs (AMD EPYC).", "r²SCAN+U single point, 72 runs (spin-polarised): from 9 s (48 atoms, 2×2×2 k-mesh) to 49 s (80 atoms, 12 k-points) on 16 vCPUs (Intel Xeon), summing to 23 min.", "PBEsol+U single point, 2 runs (16 atoms, spin-polarised): 6 s (63 k-points) and 20 s (245 k-points) on 4 vCPUs (Intel Xeon).", "PBEsol+U relaxation (16 atoms, 63 k-points, spin-polarised, 6 steps): 20 s on 4 vCPUs (Intel Xeon).", "PBEsol+U single point with band energies (16 atoms, 245 k-points, bands at 78 k-points, spin-polarised): 11 s on 16 vCPUs (Intel Xeon).", "PBEsol+U single point with band energies (16 atoms, 245 k-points, bands at 21 k-points, spin-polarised): 19 s on 4 vCPUs (Intel Xeon).", "PBEsol+U DFPT permittivity and Born charges with their ground state (16 atoms, 5×5×5 k-mesh, further k-points of its own for the field's response, spin-polarised): 25 s on 16 vCPUs (Intel Xeon).", "phono3py and FourPhonon, phonon Boltzmann transport with three-phonon scattering and randomly sampled four-phonon processes, after a fit of force constants to given forces (8 atoms, 1,155 three-phonon q-points): 3.0 min on 16 vCPUs (AMD EPYC).", "Together these used 7.1 vCPU-hours."]}}